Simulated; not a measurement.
{"formula": "Ge2ON2", "space_group": "Cmc2_1", "property": "point defect", "of": {"defect": "Sb on Ge's site"}, "method": {"name": "HSE06 supercell at one k-point, with the atoms held where r²SCAN left them after a search in PBEsol, and corrected for its size", "program": "VASP 6.6.1, with our DFT code for the band gap and the permittivities, and pydefect 0.10.1 for the correction", "known_error": "Twenty donors' levels were 0.13 eV from measured ones on average, but the eight deeper than 0.1 eV were 0.3 off and the worst 1.2."}, "notes": ["Charges from +1 to −1 were calculated, in a supercell of 60 atoms whose images lie 9.8 Å apart. There, at one mean-value k-point, away from Γ, VASP relaxed twelve defect structures with PBEsol, and then, with r²SCAN, the best at each charge that the defect held. A relaxation stops, often at its first step in the second functional, once it is predicted to gain under 4 meV more in the first or 8 meV in the second, and that gain is counted. One that runs out of steps may have up to 50 meV left. The size correction (after Kumagai and Oba) uses a static permittivity of 6.6 to 7.6 by axis.", "Only the nearest neighbours are listed, so longer bonds may be left out.", "The remaining notes are on the crystal's structure and ground state.", "The gap in r²SCAN is typically 20 to 30% too narrow, by our tests."], "caution": "Some of these results are doubtful; see the notes after them.", "values": {"host_band_gap_eV": 4.43, "stable_charges": [1, -1], "further_charges_may_be_stable": true, "transition_levels": [{"charges": "+1/-1", "above_valence_band_eV": 3.34, "below_conduction_band_eV": 1.09}]}, "structure": {"cell": {"a": 9.33, "b": 5.775, "c": 5.124}, "sites": [["Ge", "8b", 0.1751, 0.1542, 0], ["O", "4a", 0, 0.2404, 0.0817], ["N", "8b", 0.2083, 0.1283, 0.6508]], "relaxed_in": "r²SCAN", "starting_structure": "a measured one from the Crystallography Open Database"}, "ground_state": {"method": "r²SCAN", "program": "our DFT code", "energy_above_hull_meV_per_atom": 4, "magnetic_order": "none"}, "notes_on_the_results": {"notes": ["VASP then ran HSE06 on three of the defect's structures and on the perfect cell, with the atoms held. Those are the states that were stable in r²SCAN or might become so, and the hybrid hasn't tested any other charge. The valence-band top is the perfect cell's highest level, moved by r²SCAN's step from its k-point to the true top, and the gap of 4.4 eV is HSE06's by our DFT code.", "As the Fermi level rises through the gap, the defect's charge goes from +1 to −1. (+1/−1) lies 3.34 eV above the valence-band top and 1.09 eV below the conduction-band bottom. It takes more than one electron at once, but there the charge 0 lies 0.04 eV higher, so near that a negative U isn't shown.", "Counting from the valence-band top, the study from r²SCAN's energies, in the same gap, has (+1/0) at 3.17 eV; (0/−1) at 3.22 eV.", "At a charge of +1, it has 1 O at 1.89 Å and 3 N at 1.96 Å, where Ge had 1 O at 1.76 Å and 3 N at 1.83 Å. At a charge of −1, it has 3 N at 2.10 to 2.14 Å and 1 O at 2.15 Å, where Ge had 1 O at 1.76 Å and 3 N at 1.83 Å, and lies 0.5 Å off the site, and one O atom has moved 1.1 Å off its site.", "HSE06 often makes so wide a gap too narrow, by a few tenths of an eV or, in the widest, by over 2 eV, so levels may lie further from one edge or both than is given, and one just inside the true gap may be missed.", "The remaining notes are on the crystal's structure and ground state.", "Only estimates put some other structures of this formula higher, so one may still be lower. They rest partly on a stored DFT result in VASP's r²SCAN, shifted by a fit to the scale of our DFT code's r²SCAN, and partly on structures that a learned potential relaxed, and DFT didn't."]}, "run_times": {"this_property": ["Our DFT code, r²SCAN single point (10 atoms, 72 k-points): 11 s on 4 vCPUs (AMD EPYC).", "Our DFT code, HSE06 single point with band energies (10 atoms, 48 k-points, bands at 2 k-points): 41 s on 16 vCPUs (AMD EPYC).", "Our DFT code, r²SCAN single point with band energies (10 atoms, 180 k-points, bands at 4 k-points): 15 s on 4 vCPUs (AMD EPYC).", "Our DFT code, r²SCAN DFPT Γ-point phonons, permittivity and Born charges with their ground state (10 atoms, 72 k-points, further k-points of its own for the field's response): 11 s on 16 vCPUs (AMD EPYC).", "pydefect, finite-size charge corrections, 13 runs: 2 to 3 s each on 4 vCPUs, summing to 31 s.", "Its runs, timed or not, include those on the perfect crystal, and the semilocal search for the defect's structures."]}}